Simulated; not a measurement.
{"formula": "AgCd3Zr3F20", "space_group": "P6_3/m", "property": "band gap", "method": {"name": "HSE06, without phonons or spin–orbit coupling", "program": "dft", "known_error": "We have no test on such magnets, and in our tests on 44 magnetic insulators of 3d metals HSE06 missed the measured gap by 0.7 eV on average."}, "notes": ["The remaining notes are on the crystal's structure and ground state.", "r²SCAN can choose the wrong magnetic order, or give one to a crystal that really has none."], "values": {"band_gap_eV": 2.85, "gap_type": "direct", "valence_top_at": "A", "conduction_bottom_at": "A", "least_direct_gap_eV": 2.85, "sizes_of_the_largest_moments_within_atomic_spheres_μB": {"Ag": 0.6}}, "structure": {"cell": {"a": 10.575, "c": 8.386}, "sites": [["Ag", "2a", 0, 0, 0.25], ["Cd", "6h", 0.1637, 0.4339, 0.25], ["Zr", "6h", 0.4146, 0.2774, 0.25], ["F", "2b", 0, 0, 0], ["F", "2c", "1/3", "2/3", 0.25], ["F", "6h", 0.0356, 0.8013, 0.25], ["F", "6h", 0.0606, 0.5873, 0.25], ["F", "6h", 0.2797, 0.0551, 0.25], ["F", "6h", 0.5499, 0.1835, 0.25], ["F", "12i", 0.1443, 0.4246, 0.5118]], "relaxed_in": "r²SCAN", "starting_structure": "a measured one from the Crystallography Open Database"}, "ground_state": {"method": "r²SCAN", "program": "dft", "energy_above_hull_meV_per_atom": 14, "band_gap_eV": 0.95, "magnetic_order": "antiferromagnetic"}, "run_times": {"this_property": ["HSE06 single point with band energies (54 atoms, 2×2×2 k-mesh, bands at 3 k-points, spin-polarised): 1.7 min on 32 vCPUs (AMD EPYC)."]}}